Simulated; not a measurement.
{"formula": "SrAs", "space_group": "P-62m", "property": "band gap under pressure", "method": {"name": "r²SCAN+rVV10, from cells of slightly less and more volume with the shape and atoms relaxed, at 0 K", "program": "dft", "known_error": "In our tests of r²SCAN on nine mostly stiff crystals without moments, the gap's dE/d ln V was on average 1.0 eV from the measured one and its dE/dP 7 meV per GPa, though a soft crystal's error per GPa can be many times that."}, "caution": "Some of these results are doubtful; see the notes after them.", "structure": {"cell": {"a": 8.268, "c": 6.188}, "sites": [["Sr", "3f", 0.3116, 0, 0], ["Sr", "3g", 0.646, 0, 0.5], ["As", "2e", 0, 0, 0.298], ["As", "4h", "1/3", "2/3", 0.2076]], "relaxed_in": "r²SCAN+rVV10", "starting_structure": "a calculated one from the Materials Project"}, "values": {"gap_slope_with_pressure_meV_per_GPa": 10.4, "gap_slope_with_log_volume_eV": -0.46, "least_direct_gap_slope_with_log_volume_eV": -1.15, "hydrostatic_bulk_modulus_GPa": 44.7}, "ground_state": {"method": "r²SCAN+rVV10", "program": "dft", "energy_above_hull_meV_per_atom": 0, "band_gap_eV": 0.31, "magnetic_order": "none"}, "notes_on_the_results": {"notes": ["With 1% less and more volume (steps of 0.01 in ln V), and the shape and atoms relaxed, the pressure changes by +0.46 and −0.44 GPa, which is a bulk modulus of 44.7 GPa. Each 1% of volume changes a by 0.32% and c by 0.36%.", "The r²SCAN+rVV10 gap changes by +4 meV when squeezed and by −5 meV when stretched, so dE/d ln V is −0.46 eV and dE/dP is 10.4 meV per GPa.", "The least direct gap changes by +11 meV when squeezed and by −12 meV when stretched, so its dE/d ln V is −1.15 eV and its dE/dP is 25.7 meV per GPa.", "A slope of under 1 eV in the volume is within the method's error, so even its sign is unsure.", "The remaining notes are on the crystal's structure and ground state.", "In r²SCAN+rVV10, a gap as narrow as this crystal's is often half the real one, or less."]}, "run_times": {"this_property": ["r²SCAN+rVV10 relaxation in a fixed cell, 5 runs (12 atoms, 150 k-points): from 8 s (1 step) to 37 s (3 steps) on 16 vCPUs (AMD EPYC), summing to 93 s.", "r²SCAN+rVV10 single point with band energies, 3 runs (12 atoms, 80 k-points, bands at 28 k-points): 6 to 12 s each on 16 vCPUs (AMD EPYC), summing to 28 s.", "Together these used 32 vCPU-minutes."]}}